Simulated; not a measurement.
{"series": "Capture at the (+2/+1) level of interstitial Hf, in several hosts", "what_changes": "the host", "about": "These values are gathered from the members' own records, and the series may have further members that aren't given here. A pair of members is compared in the methods that have both. The methods disagree on it if two put it in opposite orders, each by more than any stated margin, and it's otherwise too close to tell if one is within that margin. Signs are counted likewise. A percentage is null where the mean size is within the margin. Agreement between methods doesn't show that they're right.", "quantities": [{"quantity": "the level above the valence band, in eV", "methods_and_checks": ["DFT, in supercells of 120 to 224 sites, with the screened hybrid HSE06, r²SCAN with 1/ε∞ of exact exchange (DD-r²SCAN), the middle-range hybrid HISS and plain r²SCAN. Each has its own band edges and its own curves, along the line between the two charges' minima. A small v is a vacancy. HSE06's levels passed their lab check, missing 55 measured ones, mostly in Si, Ge and GaN, by 0.13 eV on average (10% of the gap), while HISS's and r²SCAN's failed it. HSE06's differences within a host missed by 0.14 eV, nearly their own mean size, its only three in oxides were about 0.4 eV too shallow, and no gate oxide or silicon nitride was checked."], "members": [{"member": "Hf_i in silicon", "note": "Its own record has further notes.", "HSE06": 0.34, "DD-r²SCAN": 0.29, "HISS": 0.54, "r²SCAN": 0.09}, {"member": "Hf_i in monoclinic HfO₂", "note": "Its own record has further notes.", "HSE06": 4.29, "DD-r²SCAN": 4.73, "HISS": 4.95, "r²SCAN": 3.47}], "agreement": {"margin": 0.03, "all methods": {"on_each_member's_sign": {"agree": 2, "disagree": 0}, "on_each_pair's_order": {"agree": 1, "disagree": 0}}, "DD-r²SCAN against HSE06": {"on_each_member's_sign": {"agree": 2, "disagree": 0}, "on_each_pair's_order": {"agree": 1, "disagree": 0}, "mean_difference": 0.195, "mean_absolute_difference_as_percent_of_the_mean_size": 10.6, "mean_absolute_difference_in_changes_between_members_as_percent_of_their_mean_size": 12.4}, "HISS against HSE06": {"on_each_member's_sign": {"agree": 2, "disagree": 0}, "on_each_pair's_order": {"agree": 1, "disagree": 0}, "mean_difference": 0.43, "mean_absolute_difference_as_percent_of_the_mean_size": 18.6, "mean_absolute_difference_in_changes_between_members_as_percent_of_their_mean_size": 11.6}, "r²SCAN against HSE06": {"on_each_member's_sign": {"agree": 2, "disagree": 0}, "on_each_pair's_order": {"agree": 1, "disagree": 0}, "mean_difference": -0.535, "mean_absolute_difference_as_percent_of_the_mean_size": 23.1, "mean_absolute_difference_in_changes_between_members_as_percent_of_their_mean_size": 14.4}}}, {"quantity": "the mean of the two charges' relaxation energies, in eV", "methods_and_checks": ["DFT, in supercells of 120 to 224 sites, with the screened hybrid HSE06, r²SCAN with 1/ε∞ of exact exchange (DD-r²SCAN), the middle-range hybrid HISS and plain r²SCAN. Each has its own band edges and its own curves, along the line between the two charges' minima. A small v is a vacancy. These missed their lab check: 20 in HSE06, mostly in GaN, were too large by 0.17 eV on average (53% of their mean), as an offset and not a factor, though changes within a host were good to 28%."], "members": [{"member": "Hf_i in silicon", "note": "Its own record has further notes.", "HSE06": 0.08, "DD-r²SCAN": 0.08, "HISS": 0.08, "r²SCAN": 0.07}, {"member": "Hf_i in monoclinic HfO₂", "note": "Its own record has further notes.", "HSE06": 0.79, "DD-r²SCAN": 0.83, "HISS": 0.84, "r²SCAN": 0.76}], "agreement": {"margin": 0.03, "all methods": {"on_each_member's_sign": {"agree": 2, "disagree": 0}, "on_each_pair's_order": {"agree": 1, "disagree": 0}}, "DD-r²SCAN against HSE06": {"on_each_member's_sign": {"agree": 2, "disagree": 0}, "on_each_pair's_order": {"agree": 1, "disagree": 0}, "mean_difference": 0.02, "mean_absolute_difference_as_percent_of_the_mean_size": 4.6, "mean_absolute_difference_in_changes_between_members_as_percent_of_their_mean_size": 5.6}, "HISS against HSE06": {"on_each_member's_sign": {"agree": 2, "disagree": 0}, "on_each_pair's_order": {"agree": 1, "disagree": 0}, "mean_difference": 0.025, "mean_absolute_difference_as_percent_of_the_mean_size": 5.7, "mean_absolute_difference_in_changes_between_members_as_percent_of_their_mean_size": 7.0}, "r²SCAN against HSE06": {"on_each_member's_sign": {"agree": 2, "disagree": 0}, "on_each_pair's_order": {"agree": 1, "disagree": 0}, "mean_difference": -0.02, "mean_absolute_difference_as_percent_of_the_mean_size": 4.6, "mean_absolute_difference_in_changes_between_members_as_percent_of_their_mean_size": 2.8}}}]}